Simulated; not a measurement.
{"formula": "AlP", "crystal": "AlP", "space_group": "F-43m", "property": "how much a point defect lowers the lattice thermal conductivity", "of": {"defect": "N on P's site", "site": "4c (0.25, 0.25, 0.25)", "charge": 0, "unpaired_electrons": 0, "guest's_distance_from_that_site_in_r²SCAN_Å": 0.0, "masses_amu": {"N": 14.0, "P": 31.0}, "1e20_per_cm3_as_percent_of_the_atoms": 0.2}, "series": ["Defects on P's site in AlP, at a charge of 0, as scatterers of heat", "N on P's site in AlP, at each charge, as a scatterer of heat", "N on P's site in different crystals, at a charge of 0, as a scatterer of heat"], "method": {"programs": "VASP 6.6.1 for the forces, phono3py 4.13 for three-phonon scattering and the Boltzmann equation, FourPhonon 1.3 for four-phonon scattering, and our own scripts for the sum over the three lowest branches, isotope scattering (by Tamura's formula), relaxations, force constants and T-matrix", "steps": ["The defect's spin and starting structure were taken from a separate search of ours in VASP, among several structures. By that search's energies in r²SCAN, set against HSE06's band edges, this is its stable charge for Fermi levels from 0 to 2.28 eV above the valence-band top, in a gap of 2.28 eV.", "It was relaxed in r²SCAN in supercells of 64 and 216 sites, and from r²SCAN's structure in HSE06 and in PBEsol in 64, each at that method's own lattice constants. Since one k-point can distort a defect in the small supercell, r²SCAN relaxed it there with 4 symmetric ones, and the force that one alone then leaves was taken out of the other two methods' relaxations. Its distances and stretching constants are given for the large supercell in r²SCAN, and for the small one in the other two.", "In each of those, force constants were calculated for the guest and its first neighbours, and for any far-moved or spin-bearing atoms and their neighbours, by moves of ±0.02 Å, with symmetry used for equivalent atoms. HSE06 and PBEsol take the change from the small supercell to the large one from r²SCAN. Further out, to about 11 Å, the change in the force constants comes from the defect's strain and the pure crystal's third-order constants.", "Each phonon's rate of scattering is the T-matrix's, which holds to all orders for one defect in an endless crystal (after Mingo and others, 2010). It's averaged over the defect's orientations, multiplied by the concentration, and added to the phonon's other rates. A rate that is given for a frequency is a weighted mean over the phonons within about 12% of it, each scaled to it as the fourth power (or within about 20% and as the square, for the pure crystal's). So near a sharp resonance it can be far from the rate at that very frequency. Mass and bonds interfere, so their separate parts don't add up to the whole. A resonance here is a frequency at which one scattering channel's phase shift rises through an odd multiple of π/2, where that channel scatters as strongly as it can. It may be sharp or very broad, and is counted only if the shift goes on by at least 0.1π before it falls back. The shifts are found with the crystal's spectrum smoothed over about 0.2% of its highest frequency, so a resonance that needs a sharper feature of that spectrum, such as a flat band's edge, isn't counted. In 200 tests on coarser grids of frequencies and wavevectors, 96% gave the same result within 3%. In the others the lowest resonance moved by up to 60%, or was found on only one grid.", "The pure crystal was relaxed in each method, at 0 K and with no thermal expansion. HSE06's was relaxed in r²SCAN with the hybrid's change in the forces and stress added, as found in a supercell of 64 atoms.", "Its harmonic force constants come from moving each atom by ±0.02 Å, in r²SCAN in a supercell of 216 atoms. HSE06's and PBEsol's are those, plus the method's own difference from r²SCAN in 64 atoms. Each supercell has one k-point, away from Γ, and a cutoff of 420 eV. The dipoles' long-range part has VASP's Born charges in PBEsol, and the electronic permittivity in r²SCAN from our DFT code. It's multiplied by 1.00 in HSE06 and 0.90 in PBEsol, as fitted to their distant force constants.", "Its third- and fourth-order constants were fitted to the forces in small, randomly shaken supercells, in r²SCAN and in PBEsol. HSE06 has no fit of its own. It takes r²SCAN's, with the third order multiplied by 1.00, the ratio of the two methods' cubic forces in one shaken supercell.", "The conductivity is the lattice's alone, with three-phonon, four-phonon and natural isotope scattering, and is a mean over directions unless one is named. Relaxation times were summed over a mesh of 29,791 wavevectors, except in the three lowest branches, which our own script summed over 6,000 distinct ones that crowd towards Γ. There the three- and four-phonon rates are interpolated, with the three-phonon ones near Γ calculated on meshes two and four times as fine. For longer waves than were calculated, both are taken to fall as the square of the frequency. What the full solution of the Boltzmann equation adds to the relaxation times' result was taken from a mesh of 9,261 wavevectors, and the tunnelling between branches was added."], "known_error": "This method missed our pass mark against measurements at 300 K. For 11 impurities that give few free carriers, r²SCAN's added thermal resistivity is typically off by a factor of 1.6, either way, where the mark was 1.5. The worst three are off by 2.5 to 3, and the conductivity itself typically by 22%. Of 21 pairs of their samples that differ clearly, 15 are in the right order. A twelfth impurity gave no result. The change in the force constants is cut off beyond the nearest atoms, in every method alike. Against r²SCAN's own forces for a frozen sound wave, on ten dopants, that put the bonds' part of the scattering off by about 10% in the middle of the acoustic band, and by a typical factor of 1.5 (2.7 at worst) at the lowest frequencies tested, either way. Against published calculations of 12 defects, r²SCAN's added resistivity is within 40% for nine. For three shallow dopants it's about two to four times smaller than theirs, which we haven't explained."}, "results": {"r²SCAN": {"mean_conductivity_at_300_K_W_per_m_K": {"pure": 107, "1e17 per cm³": 107, "1e18 per cm³": 107, "1e19 per cm³": 100, "1e20 per cm³": 72.9, "1e21 per cm³": 36.7}, "defects_per_cm3_that_lower_it_by": {"a tenth": 1.7e+19, "half": 3.1e+20}, "with_1e20_defects_per_cm3": {"fall_at_300_K_percent": 32, "added_thermal_resistivity_at_300_K_m_K_per_kW": 4.4, "conductivity_at_300_K_with_part_of_the_scattering_W_per_m_K": {"the change of mass alone": 94.2, "the change of the bonds alone": 77.1}, "other_conductivities_W_per_m_K": {"at 200 K": {"pure": 195, "with_defects": 115}, "at 400 K": {"pure": 73.8, "with_defects": 54.4}, "at 600 K": {"pure": 44.3, "with_defects": 36.0}, "with boundaries that limit free paths to 20 nm, at 300 K": {"pure": 14.5, "with_defects": 11.4}, "with boundaries that limit free paths to 100 nm, at 300 K": {"pure": 37.5, "with_defects": 25.0}, "with boundaries that limit free paths to 1000 nm, at 300 K": {"pure": 76.3, "with_defects": 48.1}}, "below_which_half_of_the_heat_is_carried_by_relaxation_times_at_300_K": {"frequency_THz": {"pure": 3.4}, "free_path_nm": {"pure": 190}}, "mean_scattering_rates_of_phonons_at_300_K_per_ns": {"1 THz": {"by_the_defects": 0.029, "by_their_mass_alone": 0.013, "by_their_bonds_alone": 0.015, "in_the_pure_crystal": 2.7}, "1.5 THz": {"by_the_defects": 0.2, "by_their_mass_alone": 0.067, "by_their_bonds_alone": 0.11, "in_the_pure_crystal": 5.5}, "2 THz": {"by_the_defects": 0.88, "by_their_mass_alone": 0.23, "by_their_bonds_alone": 0.59, "in_the_pure_crystal": 6.9}, "3 THz": {"by_the_defects": 7.9, "by_their_mass_alone": 1.5, "by_their_bonds_alone": 6.1, "in_the_pure_crystal": 25}, "4 THz": {"by_the_defects": 37, "by_their_mass_alone": 7.0, "by_their_bonds_alone": 30, "in_the_pure_crystal": 40}, "6 THz": {"by_the_defects": 130, "by_their_mass_alone": 19, "by_their_bonds_alone": 120, "in_the_pure_crystal": 56}}}, "lowest_resonance": {"frequency_THz": 6.6}, "the_guest's_neighbours": [{"to": "4 Al", "distance_Å": 2.01, "stretching_constant_eV_per_Å2": 3.6}], "P's_neighbours_in_the_pure_crystal": [{"to": "4 Al", "distance_Å": 2.37, "stretching_constant_eV_per_Å2": 6.3}], "principal_stiffnesses_against_moving_that_atom_alone_eV_per_Å2": {"N": [12.4, 12.4, 12.4], "P in the pure crystal": [12.5, 12.5, 12.5]}}, "HSE06": {"mean_conductivity_at_300_K_W_per_m_K": {"pure": 107, "1e17 per cm³": 107, "1e18 per cm³": 106, "1e19 per cm³": 100, "1e20 per cm³": 74.3, "1e21 per cm³": 38.0}, "defects_per_cm3_that_lower_it_by": {"a tenth": 1.8e+19, "half": 3.5e+20}, "with_1e20_defects_per_cm3": {"fall_at_300_K_percent": 30, "added_thermal_resistivity_at_300_K_m_K_per_kW": 4.1, "conductivity_at_300_K_with_part_of_the_scattering_W_per_m_K": {"the change of mass alone": 94.2, "the change of the bonds alone": 78.3}, "other_conductivities_W_per_m_K": {"at 200 K": {"pure": 194, "with_defects": 118}, "at 400 K": {"pure": 73.2, "with_defects": 55.1}, "at 600 K": {"pure": 44.3, "with_defects": 36.5}, "with boundaries that limit free paths to 20 nm, at 300 K": {"pure": 14.3, "with_defects": 11.3}, "with boundaries that limit free paths to 100 nm, at 300 K": {"pure": 36.7, "with_defects": 24.9}, "with boundaries that limit free paths to 1000 nm, at 300 K": {"pure": 75.0, "with_defects": 48.5}}, "below_which_half_of_the_heat_is_carried_by_relaxation_times_at_300_K": {"frequency_THz": {"pure": 3.2}, "free_path_nm": {"pure": 220}}, "mean_scattering_rates_of_phonons_at_300_K_per_ns": {"1 THz": {"by_the_defects": 0.024, "by_their_mass_alone": 0.013, "by_their_bonds_alone": 0.0098, "in_the_pure_crystal": 2.7}, "1.5 THz": {"by_the_defects": 0.17, "by_their_mass_alone": 0.068, "by_their_bonds_alone": 0.09, "in_the_pure_crystal": 5.5}, "2 THz": {"by_the_defects": 0.79, "by_their_mass_alone": 0.23, "by_their_bonds_alone": 0.51, "in_the_pure_crystal": 6.8}, "3 THz": {"by_the_defects": 7.3, "by_their_mass_alone": 1.5, "by_their_bonds_alone": 5.7, "in_the_pure_crystal": 24}, "4 THz": {"by_the_defects": 34, "by_their_mass_alone": 7.2, "by_their_bonds_alone": 29, "in_the_pure_crystal": 42}, "6 THz": {"by_the_defects": 130, "by_their_mass_alone": 20, "by_their_bonds_alone": 120, "in_the_pure_crystal": 55}}}, "lowest_resonance": {"frequency_THz": 6.5}, "the_guest's_neighbours": [{"to": "4 Al", "distance_Å": 2.02, "stretching_constant_eV_per_Å2": 3.4}], "P's_neighbours_in_the_pure_crystal": [{"to": "4 Al", "distance_Å": 2.37, "stretching_constant_eV_per_Å2": 6.5}], "principal_stiffnesses_against_moving_that_atom_alone_eV_per_Å2": {"N": [12.6, 12.6, 12.6], "P in the pure crystal": [12.7, 12.7, 12.7]}}, "PBEsol": {"mean_conductivity_at_300_K_W_per_m_K": {"pure": 84.3, "1e17 per cm³": 84.2, "1e18 per cm³": 83.9, "1e19 per cm³": 80.5, "1e20 per cm³": 62.8, "1e21 per cm³": 33.1}, "defects_per_cm3_that_lower_it_by": {"a tenth": 2.6e+19, "half": 4.7e+20}, "with_1e20_defects_per_cm3": {"fall_at_300_K_percent": 26, "added_thermal_resistivity_at_300_K_m_K_per_kW": 4.1, "conductivity_at_300_K_with_part_of_the_scattering_W_per_m_K": {"the change of mass alone": 77.0, "the change of the bonds alone": 65.7}, "other_conductivities_W_per_m_K": {"at 200 K": {"pure": 153, "with_defects": 101}, "at 400 K": {"pure": 57.6, "with_defects": 46.0}, "at 600 K": {"pure": 34.6, "with_defects": 29.8}, "with boundaries that limit free paths to 20 nm, at 300 K": {"pure": 12.0, "with_defects": 9.7}, "with boundaries that limit free paths to 100 nm, at 300 K": {"pure": 28.6, "with_defects": 20.5}, "with boundaries that limit free paths to 1000 nm, at 300 K": {"pure": 57.2, "with_defects": 40.1}}, "below_which_half_of_the_heat_is_carried_by_relaxation_times_at_300_K": {"frequency_THz": {"pure": 2.6}, "free_path_nm": {"pure": 310}}, "mean_scattering_rates_of_phonons_at_300_K_per_ns": {"1 THz": {"by_the_defects": 0.033, "by_their_mass_alone": 0.016, "by_their_bonds_alone": 0.014, "in_the_pure_crystal": 3.0}, "1.5 THz": {"by_the_defects": 0.25, "by_their_mass_alone": 0.086, "by_their_bonds_alone": 0.15, "in_the_pure_crystal": 6.0}, "2 THz": {"by_the_defects": 1.3, "by_their_mass_alone": 0.3, "by_their_bonds_alone": 0.89, "in_the_pure_crystal": 7.8}, "3 THz": {"by_the_defects": 14, "by_their_mass_alone": 2.5, "by_their_bonds_alone": 11, "in_the_pure_crystal": 37}, "4 THz": {"by_the_defects": 58, "by_their_mass_alone": 11, "by_their_bonds_alone": 54, "in_the_pure_crystal": 71}, "6 THz": {"by_the_defects": 170, "by_their_mass_alone": 26, "by_their_bonds_alone": 160, "in_the_pure_crystal": 87}}}, "lowest_resonance": {"frequency_THz": 5.8}, "the_guest's_neighbours": [{"to": "4 Al", "distance_Å": 2.01, "stretching_constant_eV_per_Å2": 3.7}], "P's_neighbours_in_the_pure_crystal": [{"to": "4 Al", "distance_Å": 2.37, "stretching_constant_eV_per_Å2": 6.3}], "principal_stiffnesses_against_moving_that_atom_alone_eV_per_Å2": {"N": [12.0, 12.0, 12.0], "P in the pure crystal": [11.8, 11.8, 11.8]}}}, "agreement": "At 300 K, 1e20 of these defects per cm³ lower the mean conductivity by 32% in r²SCAN, 30% in HSE06 and 26% in PBEsol. So the methods agree closely on the added resistivity, whose largest value is 1.08 times the smallest. Beside that of the P that it replaces, the guest's mean stiffness is 1% lower in r²SCAN, the same in HSE06 and 1% higher in PBEsol. In every method the change of the bonds alone scatters more than that of mass. The lowest resonance is at 6.6 THz in r²SCAN, 6.5 THz in HSE06 and 5.8 THz in PBEsol.", "structure": {"host": {"cell_in_Å": {"r²SCAN": {"a": 5.473}, "HSE06": {"a": 5.47}, "PBEsol": {"a": 5.471}}, "sites_in_r²SCAN": [["Al", "4a", 0.0, 0.0, 0.0], ["P", "4c", 0.25, 0.25, 0.25]], "starting_structure": "a measured one from the Crystallography Open Database"}, "the_guest's_place_in_r²SCAN_as_fractions_of_the_cell": [0.25, 0.25, 0.25], "nearby_atoms_in_r²SCAN_in_Å_from_the_guest_with_x_along_a_and_y_in_the_plane_of_a_and_b": [["N", 0.0, 0.0, 0.0], ["Al", -1.16, -1.16, -1.16], ["Al", 1.16, 1.16, -1.16], ["Al", 1.16, -1.16, 1.16], ["Al", -1.16, 1.16, 1.16], ["P", 2.66, 2.66, -0.01], ["P", -2.66, -2.66, -0.01], ["P", -2.66, -0.01, -2.66], ["P", 0.01, 2.66, -2.66], ["P", 2.66, -0.01, 2.66], ["P", 0.01, -2.66, 2.66], ["P", 2.66, -2.66, 0.01], ["P", -0.01, -2.66, -2.66], ["P", 2.66, 0.01, -2.66], ["P", -2.66, 2.66, 0.01], ["P", -2.66, 0.01, 2.66], ["P", -0.01, 2.66, 2.66]]}, "notes": {"on all the methods": ["These values are for this defect alone, spread at random, with no clusters or precipitates. The higher concentrations may be far more than the crystal can dissolve.", "Spin–orbit coupling is left out.", "In r²SCAN, the added resistivity at 1e20 per cm³ changes by 0.12% without the finest mesh of wavevectors, by relaxation times.", "The pure crystal's own force constants and scattering rates were calculated once beforehand, in 86 core-hours, which the runs below leave out."]}, "run_times": ["r²SCAN relaxation in VASP, 2 runs (64 to 216 atoms): 311 to 2,069 s each on 32 vCPUs (Intel Xeon).", "r²SCAN relaxation in VASP (64 atoms): 49 s on 16 vCPUs (AMD EPYC).", "r²SCAN force constants in VASP (64 atoms): 389 s on 16 vCPUs (Intel Xeon).", "the change in the force constants, and the supercell's stability, 4 runs: 1 to 2 s each on 4 vCPUs (AMD EPYC).", "r²SCAN force constants in VASP, 3 runs (216 atoms): 1,089 to 2,968 s each on 32 vCPUs (AMD EPYC).", "the T-matrix, and the Boltzmann equation in phono3py, 3 runs: 365 to 534 s each on 16 vCPUs (AMD EPYC).", "the scattering's phase shifts, for any resonances, 3 runs: 89 to 90 s each on 16 vCPUs (AMD EPYC).", "HSE06 relaxation in VASP (64 atoms): 296 s on 16 vCPUs (AMD EPYC).", "HSE06 force constants in VASP (64 atoms): 1,069 s on 16 vCPUs (AMD EPYC).", "PBEsol relaxation in VASP (64 atoms): 39 s on 16 vCPUs (Intel Xeon).", "PBEsol force constants in VASP (64 atoms): 239 s on 16 vCPUs (AMD EPYC)."]}